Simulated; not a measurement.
{"formula": "Li3Ga(BO3)2", "space_group": "P-1", "property": "band gap", "method": {"name": "HSE06, without phonons or spin–orbit coupling, but for the values that name the coupling", "program": "dft"}, "notes": ["Coordinates of k are in the reciprocal axes of the conventional cell."], "caution": "The crystal's structure or ground state is in some doubt; see the notes after the results.", "structure": {"cell": {"a": 4.924, "b": 6.202, "c": 7.895, "alpha": 74.67, "beta": 90.84, "gamma": 90.46}, "sites": [["Li", "2i", 0.1761, 0.5335, 0.26], ["Li", "2i", 0.1659, 0.2425, 0.6085], ["Li", "2i", 0.3223, 0.4021, 0.9259], ["Ga", "2i", 0.3541, 0.0512, 0.2688], ["B", "2i", 0.1613, 0.8248, 0.9105], ["B", "2i", 0.3408, 0.6742, 0.5703], ["O", "2i", 0.1217, 0.1737, 0.0902], ["O", "2i", 0.2063, 0.5111, 0.6832], ["O", "2i", 0.2236, 0.7833, 0.4078], ["O", "2i", 0.2995, 0.6684, 0.0305], ["O", "2i", 0.2895, 0.9857, 0.778], ["O", "2i", 0.3894, 0.2661, 0.3985]], "relaxed_in": "r²SCAN", "starting_structure": "a calculated one from the Materials Project"}, "values": {"band_gap_eV": 6.2, "gap_type": "indirect", "valence_top_at": "zone-boundary point k = (0.5, −0.5, 0)", "conduction_bottom_at": "Γ", "least_direct_gap_eV": 6.36, "least_direct_gap_at": "Γ", "band_gap_with_spin_orbit_eV": 6.2}, "ground_state": {"method": "r²SCAN", "program": "dft", "energy_above_hull_meV_per_atom": 14, "band_gap_eV": 4.97, "magnetic_order": "none"}, "notes_on_the_results": {"notes": ["Spin–orbit coupling doesn't change the gap in r²SCAN on this structure, and so is taken not to change HSE06's.", "The remaining notes are on the crystal's structure and ground state.", "The crystal's relaxation moved far from the starting structure."], "on_the_method": {"known_error": "In our tests on 19 crystals other than halides to which it gave over 6 eV, HSE06 missed the measured gap, mostly an edge of absorption, by 0.65 eV on average, and was usually too narrow."}}, "run_times": {"this_property": ["HSE06 single point with band energies (24 atoms, 24 k-points, bands at 4 k-points): 17 s on 16 vCPUs (AMD EPYC).", "r²SCAN+SOC single point with band energies (24 atoms, 48 k-points, with a search for the band edges over many further k-points): 20 s on 16 vCPUs (AMD EPYC).", "Together these used 9.9 vCPU-minutes.", "Of these, the runs added for a study of the band edges with spin–orbit coupling (methods run: r²SCAN+SOC) used 5.3 vCPU-minutes.", "A calculation may also rest on runs that weren't added for it."]}}